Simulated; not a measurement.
{"material": "amorphous SiO₂/largely crystalline HfO₂ with an oxide layer of 75% Pa and 25% Ga", "family": "dipole layers between amorphous silica and largely crystalline hafnia", "design": {"dopant": "Pa", "codopant": "Ga", "share": 25}, "added_cations_1e14_per_cm2": {"Ga": 1.81, "Pa": 5.44}, "method": "Learned potentials made this structure. NEP89 quenched the two films, and PET-MAD relaxed them, and then, with every mass set to 25 u, melted the middle of the stack at 5000 K, held it at 3200 K for 4.5 ps, cooled it to 1400 K in 9 ps and then to 100 K, and relaxed it. r²SCAN at 500 eV (PAW, Γ point, dipole correction) then relaxed it for up to 12 steps, towards 0.12 eV/Å. Atoms tagged 0 stayed where the potentials put them, and those tagged 2 moved as one body. The undoped stacks' and crystalline oxides' values were calculated beforehand in the DFT code, with the same PAW files. A threshold shift is the vacuum step of a blank, which is the same stack with a layer of HfO₂, less this stack's.", "check_against_measurements": "This method missed its check: for six elements, differences between mean shifts were 0.32 V off, where 0.25 was allowed and predicting no change gives 0.44. That supports a large change's direction, and not its size. The other quantities are unchecked. No measured shift was compared for Ga. No measured shift was compared for Pa.", "limits": "There is no silicon channel, gate metal or fixed charge, and the layer was put at the interface by hand. The potentials have no explicit long-range electrostatics. PET-MAD's energies favour large dipoles more than r²SCAN's do, so it probably exaggerates differences between layers. The slab's free faces can set its gap. The melt's height is fixed by an assumed volume for each oxide, which the added thickness mostly repeats.", "note": "This is one small glass. Its step scatters from glass to glass by 0.6 to 1.2 V, depending on the layer, so only the mean of many is a prediction. A state's shares are as the DFT code divides it among the atoms, and another division would give other shares.", "zero_of_the_shifts": "The blank only adds HfO₂ to HfO₂, which should shift nothing, yet its vacuum step lies 0.26 ± 0.05 V from that of the stack with no layer, for an unknown cause. So the zero of these shifts is unsure by about that much, and those from the blank were mostly more negative than the measured ones. This layer's mean shift is negative from the blank and positive from the stack with no layer, so the calculation doesn't show which way it moves a threshold.", "threshold_shift_of_all_cells_V": {"mean": -0.136, "standard_error": 0.065, "cells": 128, "mean_from_the_stack_with_no_layer": 0.129}, "r2SCAN": {"vacuum_step_hafnia_less_silica_eV": -1.952, "slab_gap_eV": 3.064, "highest_filled_state_shares": {"O": 0.89, "Si": 0.01, "Hf": 0.02, "Ga": 0.0, "Pa": 0.07}, "lowest_empty_state_shares": {"O": 0.11, "Si": 0.0, "Hf": 0.01, "Ga": 0.0, "Pa": 0.88}, "threshold_shift_V": 0.325, "largest_force_left_eV_per_angstrom": 0.104, "dopants": {"Ga": {"effective_coordination_number": 3.93, "oxygen_bond_angstrom": 1.852, "share_of_its_oxygens_on_Si": 0.38, "share_of_its_oxygens_on_Hf": 0.5}, "Pa": {"effective_coordination_number": 5.92, "oxygen_bond_angstrom": 2.206, "share_of_its_oxygens_on_Si": 0.28, "share_of_its_oxygens_on_Hf": 0.59}}, "Si_O_Si_bridges": 42, "oxygens_on_one_Si": 12, "O_O_bonds": 0}, "structure_from_the_learned_potentials": {"cell_angstrom": [10.5, 10.5, 29.0], "elements": "O O O Si O Si Si Si O O O O O O Si O Si Si O O O O O O Si O Si O O Si Si Si O Si O O O Si Si O O O O O O O O Si O O O Si O Si O O O O O O Si O Si O Si O Si O Si O Si O O O O O O O Hf O O O O O O Hf Hf Hf O Hf O Hf O O Hf O O O O O O O O O O Hf O O Hf O O O O Hf O Hf Hf O O O O Hf O Hf O O Hf O O O Hf Hf O O Hf Hf Hf Hf O Hf Hf O O Hf Ga O Pa O Pa O O Pa O Pa O O O Pa O O O Ga Pa O O O O O O O", "tags": "10100011111111100111100011000101010111110011101110101110000000100111000011211211212212221111122212121121122211221111222221211221111121222221222111111111111111111111111111", "positions_angstrom": [[4.998, 8.336, 11.067], [4.009, 0.845, 5.604], [0.95, 1.39, 13.557], [4.506, 9.771, 5.719], [3.148, 3.468, 6.072], [2.521, 4.906, 6.668], [3.354, 4.836, 9.592], [8.851, 3.016, 9.089], [3.289, 10.358, 14.248], [0.58, 3.923, 12.007], [9.052, 0.234, 13.635], [4.544, 5.709, 13.502], [1.786, 4.656, 9.942], [0.302, 8.455, 12.22], [5.373, 4.313, 13.76], [4.399, 2.02, 7.964], [7.486, 9.611, 5.911], [3.702, 2.006, 9.553], [0.226, 2.505, 18.429], [2.118, 2.15, 10.116], [3.053, 2.442, 18.147], [7.993, 0.663, 5.769], [10.472, 0.589, 6.154], [8.596, 8.468, 5.496], [5.153, 10.001, 10.854], [6.589, 5.939, 10.695], [9.773, 7.464, 6.052], [3.448, 8.718, 5.008], [9.188, 4.302, 8.182], [9.947, 1.504, 14.13], [3.411, 1.947, 6.667], [9.935, 5.031, 12.358], [0.634, 7.739, 5.163], [1.054, 3.334, 10.547], [2.069, 1.305, 7.325], [5.661, 0.195, 12.203], [2.195, 4.895, 14.156], [9.463, 7.784, 11.544], [2.981, 6.183, 13.511], [7.517, 3.411, 9.982], [2.666, 6.396, 5.96], [0.243, 10.16, 8.55], [9.268, 8.47, 10.069], [4.217, 3.504, 10.002], [8.222, 2.56, 17.742], [9.349, 5.873, 5.98], [6.122, 9.929, 9.554], [1.735, 8.126, 11.448], [1.333, 8.038, 9.844], [8.902, 1.745, 8.048], [2.496, 9.478, 11.877], [9.834, 4.478, 6.693], [4.054, 6.077, 10.298], [7.105, 4.453, 11.218], [10.139, 2.777, 10.014], [1.863, 9.152, 6.848], [10.144, 7.732, 7.629], [6.03, 9.548, 5.138], [9.42, 3.087, 5.888], [0.948, 4.583, 6.842], [9.185, 1.55, 6.448], [3.348, 5.159, 8.025], [5.387, 6.964, 10.224], [7.209, 9.273, 7.474], [2.166, 7.961, 5.734], [6.019, 3.885, 12.313], [0.007, 8.584, 8.996], [8.415, 4.56, 12.121], [1.078, 0.036, 7.21], [4.611, 9.432, 7.317], [5.838, 8.989, 8.272], [5.655, 7.423, 8.66], [4.66, 0.488, 16.412], [8.728, 8.919, 19.037], [1.639, 4.25, 23.94], [1.553, 7.583, 17.071], [2.948, 4.068, 20.082], [4.078, 0.741, 23.989], [7.104, 9.562, 19.917], [5.681, 4.305, 20.326], [1.674, 2.504, 21.983], [8.194, 4.098, 19.949], [1.638, 0.75, 23.936], [6.891, 7.745, 23.94], [0.514, 9.67, 18.122], [5.516, 4.245, 22.466], [0.268, 4.247, 22.464], [8.184, 5.994, 23.564], [4.346, 8.175, 16.288], [9.57, 4.276, 18.508], [3.153, 9.628, 18.361], [4.312, 4.342, 18.536], [8.717, 6.307, 18.92], [4.081, 4.243, 23.99], [5.516, 0.743, 22.467], [9.329, 0.746, 23.992], [3.015, 0.846, 20.138], [1.676, 9.495, 21.982], [6.54, 4.55, 14.941], [9.332, 4.245, 23.99], [5.554, 2.539, 18.399], [1.826, 1.004, 16.272], [9.647, 2.498, 22.174], [5.718, 0.766, 20.356], [3.639, 4.4, 16.591], [8.182, 9.493, 23.565], [9.652, 9.498, 22.176], [4.399, 2.493, 22.176], [6.051, 9.051, 16.478], [3.475, 6.165, 18.888], [6.926, 5.996, 21.981], [9.65, 5.996, 22.171], [0.871, 7.761, 20.093], [1.844, 5.822, 19.846], [6.103, 5.454, 18.0], [6.97, 5.903, 19.818], [8.181, 2.495, 23.567], [4.401, 9.492, 22.174], [6.927, 9.49, 21.983], [6.891, 4.247, 23.937], [1.64, 7.744, 23.934], [4.428, 0.796, 18.598], [1.677, 5.992, 21.978], [8.203, 3.079, 15.597], [0.633, 9.341, 14.792], [4.401, 5.993, 22.174], [0.265, 0.749, 22.466], [6.483, 9.597, 14.615], [0.475, 0.713, 20.322], [8.636, 4.823, 16.625], [1.751, 9.724, 19.824], [1.735, 2.464, 19.846], [9.332, 7.744, 23.986], [6.177, 7.726, 20.292], [0.268, 7.744, 22.462], [5.519, 7.743, 22.467], [2.932, 5.992, 23.562], [2.931, 2.495, 23.565], [4.081, 7.742, 23.99], [6.976, 2.496, 19.784], [2.932, 9.492, 23.564], [6.924, 2.494, 21.984], [6.888, 0.744, 23.937], [10.124, 7.671, 18.23], [6.991, 5.723, 16.393], [2.489, 7.306, 14.587], [2.572, 2.808, 15.89], [9.725, 1.555, 15.801], [8.83, 8.898, 14.66], [10.093, 5.715, 13.828], [7.107, 7.445, 15.967], [0.829, 6.001, 15.558], [5.984, 9.845, 18.317], [5.233, 0.83, 14.221], [9.232, 2.936, 13.91], [2.388, 6.77, 12.101], [9.961, 6.265, 11.27], [9.498, 0.723, 17.906], [0.561, 5.691, 18.23], [9.698, 7.423, 16.222], [8.337, 9.908, 16.539], [1.626, 10.19, 13.336], [2.557, 9.224, 16.173], [0.422, 4.228, 20.325], [8.363, 8.011, 12.7], [8.213, 0.874, 19.729], [6.806, 1.814, 15.09], [0.78, 3.967, 16.184], [4.432, 3.029, 14.193], [4.083, 0.62, 10.268]]}, "structure_after_r2SCAN": {"cell_angstrom": [10.5, 10.5, 29.0], "elements": "O O O Si O Si Si Si O O O O O O Si O Si Si O O O O O O Si O Si O O Si Si Si O Si O O O Si Si O O O O O O O O Si O O O Si O Si O O O O O O Si O Si O Si O Si O Si O Si O O O O O O O Hf O O O O O O Hf Hf Hf O Hf O Hf O O Hf O O O O O O O O O O Hf O O Hf O O O O Hf O Hf Hf O O O O Hf O Hf O O Hf O O O Hf Hf O O Hf Hf Hf Hf O Hf Hf O O Hf Ga O Pa O Pa O O Pa O Pa O O O Pa O O O Ga Pa O O O O O O O", "tags": "10100011111111100111100011000101010111110011101110101110000000100111000011211211212212221111122212121121122211221111222221211221111121222221222111111111111111111111111111", "positions_angstrom": [[5.061, 8.334, 11.067], [4.009, 0.845, 5.604], [1.191, 1.46, 13.516], [4.506, 9.771, 5.719], [3.148, 3.468, 6.072], [2.521, 4.906, 6.668], [3.398, 4.827, 9.585], [8.885, 3.01, 9.082], [3.543, 10.388, 14.105], [0.632, 3.892, 11.986], [9.355, 0.176, 13.496], [4.662, 5.669, 13.421], [1.833, 4.646, 9.943], [0.304, 8.358, 12.198], [5.499, 4.288, 13.712], [4.399, 2.02, 7.964], [7.486, 9.611, 5.911], [3.744, 2.002, 9.556], [0.52, 2.452, 18.252], [2.162, 2.129, 10.105], [3.344, 2.381, 17.934], [7.993, 0.663, 5.769], [10.472, 0.589, 6.154], [8.596, 8.468, 5.496], [5.222, 9.99, 10.824], [6.647, 5.936, 10.691], [9.773, 7.464, 6.052], [3.448, 8.718, 5.008], [9.188, 4.302, 8.182], [10.151, 1.49, 14.014], [3.411, 1.947, 6.667], [10.002, 5.019, 12.315], [0.634, 7.739, 5.163], [1.102, 3.318, 10.521], [2.069, 1.305, 7.325], [5.874, 0.175, 12.114], [2.316, 4.812, 14.023], [9.482, 7.708, 11.464], [3.093, 6.12, 13.408], [7.572, 3.399, 9.993], [2.666, 6.396, 5.96], [0.243, 10.16, 8.55], [9.272, 8.451, 10.034], [4.259, 3.498, 10.003], [8.521, 2.544, 17.615], [9.349, 5.873, 5.98], [6.153, 9.942, 9.52], [1.74, 8.091, 11.41], [1.338, 8.022, 9.81], [8.902, 1.745, 8.048], [2.51, 9.451, 11.789], [9.834, 4.478, 6.693], [4.112, 6.058, 10.296], [7.174, 4.452, 11.202], [10.189, 2.773, 9.983], [1.863, 9.152, 6.848], [10.144, 7.732, 7.629], [6.03, 9.548, 5.138], [9.42, 3.087, 5.888], [0.948, 4.583, 6.842], [9.185, 1.55, 6.448], [3.348, 5.159, 8.025], [5.435, 6.953, 10.221], [7.209, 9.273, 7.474], [2.166, 7.961, 5.734], [6.099, 3.819, 12.268], [0.014, 8.586, 8.975], [8.458, 4.589, 12.146], [1.078, 0.036, 7.21], [4.611, 9.432, 7.317], [5.838, 8.989, 8.272], [5.655, 7.423, 8.66], [4.929, 0.339, 16.24], [9.021, 8.944, 18.805], [1.956, 4.204, 23.731], [1.801, 7.561, 16.938], [3.23, 4.024, 19.854], [4.395, 0.695, 23.781], [7.392, 9.527, 19.718], [5.972, 4.251, 20.112], [1.991, 2.457, 21.774], [8.482, 4.072, 19.771], [1.955, 0.704, 23.727], [7.208, 7.698, 23.732], [0.838, 9.643, 17.94], [5.832, 4.198, 22.258], [0.584, 4.201, 22.255], [8.501, 5.947, 23.355], [4.596, 8.122, 16.051], [9.865, 4.227, 18.342], [3.462, 9.56, 18.189], [4.578, 4.311, 18.317], [9.01, 6.286, 18.768], [4.398, 4.197, 23.782], [5.832, 0.696, 22.259], [9.645, 0.7, 23.783], [3.316, 0.806, 19.942], [1.993, 9.449, 21.773], [6.71, 4.536, 14.836], [9.648, 4.199, 23.781], [5.839, 2.503, 18.17], [2.106, 0.917, 16.188], [9.964, 2.452, 21.965], [6.014, 0.729, 20.136], [3.692, 4.423, 16.465], [8.499, 9.447, 23.357], [9.969, 9.452, 21.968], [4.716, 2.447, 21.968], [6.274, 9.0, 16.288], [3.803, 6.148, 18.77], [7.242, 5.95, 21.772], [9.967, 5.949, 21.962], [1.153, 7.718, 19.918], [2.137, 5.791, 19.64], [6.375, 5.432, 17.8], [7.255, 5.861, 19.623], [8.498, 2.449, 23.358], [4.717, 9.446, 21.965], [7.244, 9.443, 21.774], [7.207, 4.201, 23.728], [1.957, 7.698, 23.725], [4.72, 0.748, 18.397], [1.993, 5.946, 21.769], [8.409, 3.06, 15.495], [0.935, 9.336, 14.681], [4.718, 5.947, 21.965], [0.581, 0.702, 22.258], [6.796, 9.641, 14.477], [0.769, 0.658, 20.108], [8.898, 4.829, 16.454], [2.063, 9.674, 19.638], [2.039, 2.415, 19.639], [9.649, 7.697, 23.778], [6.485, 7.689, 20.093], [0.584, 7.698, 22.253], [5.836, 7.696, 22.258], [3.248, 5.946, 23.354], [3.247, 2.448, 23.356], [4.397, 7.696, 23.782], [7.266, 2.471, 19.557], [3.249, 9.445, 23.356], [7.241, 2.447, 21.775], [7.204, 0.698, 23.728], [10.404, 7.657, 18.064], [7.267, 5.728, 16.207], [2.632, 7.208, 14.531], [2.711, 2.767, 15.729], [9.945, 1.552, 15.676], [9.071, 8.822, 14.484], [10.239, 5.743, 13.764], [7.404, 7.44, 15.745], [1.023, 5.921, 15.493], [6.268, 9.775, 18.13], [5.5, 0.812, 14.089], [9.361, 2.875, 13.769], [2.452, 6.753, 12.04], [10.007, 6.201, 11.17], [9.809, 0.67, 17.755], [0.837, 5.656, 18.011], [9.964, 7.375, 16.088], [8.703, 9.846, 16.316], [1.857, 10.25, 13.278], [2.797, 9.181, 16.046], [0.718, 4.192, 20.114], [8.384, 7.93, 12.626], [8.5, 0.837, 19.519], [6.973, 1.835, 15.074], [0.934, 3.876, 16.052], [4.585, 2.989, 14.182], [4.144, 0.638, 10.317]]}, "run_times": ["melt and quench of 2 cells with the learned potential PET-MAD, 64 runs (170 atoms): 2,707 to 6,638 s each on 4 vCPUs (AMD EPYC, Intel Xeon).", "r²SCAN relaxation, 128 runs (170 atoms): 291 to 1,567 s each on 16 vCPUs (AMD EPYC, Intel Xeon).", "HSE06 single point, 4 runs (170 atoms): 476 to 1,054 s each on 16 vCPUs (AMD EPYC, Intel Xeon)."]}